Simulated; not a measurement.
{"formula": "CaWO4", "space_group": "I4_1/a", "property": "an insulator's band gap by Slater's half-occupation idea, a semilocal stand-in for GW", "method": {"name": "the DFT-1/2 method, starting from the crystal as relaxed in r²SCAN", "program": "VASP 6.6.1; Quantum ESPRESSO 7.5 for the free atoms' tabulated potentials", "run_in": "PBEsol-1/2", "in_general": "Ferreira, Marques and Teles's method (2008) adds to PBEsol the change in an atom's potential on losing half an electron, cut off to give the widest gap. It is self-consistent, without spin–orbit coupling. Quantum ESPRESSO's atomic code gives that change in the potential, and VASP the levels. Our own scripts trim the change, add it to the PAW data, choose the shells and radii, and find the band edges.", "caveats": ["Its base functional and its rule for d shells were kept here partly because the alternatives overshot measured gaps further, and this crystal may have been among those compared."]}, "structure": {"origin_choice": 2, "cell": {"a": 5.241, "c": 11.345}, "sites": [["Ca", "4a", 0, 0.25, 0.125], ["W", "4b", 0, 0.25, 0.625], ["O", "16f", 0.1539, 0.0086, 0.7109]], "relaxed_in": "r²SCAN", "starting_structure": "a measured one from the Crystallography Open Database"}, "values": {"band_gap_in_PBEsol-1/2_in_eV": 5.61, "excess_of_the_least_direct_gap_over_the_band_gap_in_PBEsol-1/2_in_eV": 0}, "notes_on_the_results": {"notes": ["Band gap in PBEsol-1/2, by VASP, on the structure that r²SCAN gave: 5.61 eV, direct, at Γ.", "In plain PBEsol, the valence top's projection on the atoms' orbitals is 97% O p. Half an electron was taken from O 2p.", "The radius was scanned on a coarser k-mesh, where plain PBEsol gives a gap of 4.15 eV. With O 2p's potential cut off at 1.24, 1.45 and 1.70 Å, the gap is 5.51, 5.58 and 5.20 eV, so 1.37 Å was taken, at the peak of a curve through those.", "With the correction, the projection is 98% O p at the valence top, and 74% W d and 18% O p at the conduction bottom.", "Band gap in r²SCAN itself, by our DFT code in the ground state: 4.60 eV, direct, at Γ."]}, "run_times": {"this_calculation": ["VASP, PBEsol-1/2 ground state and band-edge search, with the coarser runs that choose the correction (12 atoms, 75 k-points): 3.7 min on 16 vCPUs (AMD EPYC)."]}}